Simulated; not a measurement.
{"formula": "GaBO3", "space_group": "Pnma", "property": "effective masses", "method": {"name": "r²SCAN without spin–orbit coupling or phonons, as the bare bands' conductivity masses, averaged over each edge's carriers at 300 K", "program": "The DFT code and BoltzTraP2 26.3.1", "known_error": "We have no test on bands as narrow as its holes', whose masses depend strongly on the functional, and whose real carriers often hop as small polarons, while in our tests the electrons' masses of 12 semiconductors were 8% off HSE06's."}, "notes": ["A carrier's mass is the harmonic mean over directions.", "The distance to the next band is the least at one k-point, among the states within 0.1 eV of the edge.", "Coordinates of k are in the reciprocal axes of the conventional cell.", "The remaining notes are on the crystal's structure and ground state.", "The gap in r²SCAN is typically 20 to 30% too narrow, by our tests."], "values": {"electron_mass_mₑ": 0.53, "electron_masses_by_direction_mₑ": {"along b": 0.44, "along c": 0.5, "along a": 0.69}, "electron_density_of_states_mass_mₑ": 0.53, "effective_density_of_conduction_states_at_300_K_per_cm3": 9.6e+18, "conduction_bottom_at": "Γ", "distance_to_the_next_conduction_band_eV": 1.61, "hole_mass_mₑ": 5.6, "hole_masses_by_direction_mₑ": {"along b": 3.2, "along c": 8.2, "along a": 10}, "hole_density_of_states_mass_mₑ": 11, "effective_density_of_valence_states_at_300_K_per_cm3": 9.2e+20, "valence_top_at": "near k = (0, 0, 0.29)", "distance_to_the_next_valence_band_eV": 0.0}, "structure": {"cell": {"a": 5.533, "b": 7.349, "c": 4.351}, "sites": [["Ga", "4a", 0, 0, 0], ["B", "4c", 0.1288, 0.25, 0.4978], ["O", "4c", 0.0358, 0.25, 0.2072], ["O", "8d", 0.1855, 0.0898, 0.6486]], "relaxed_in": "r²SCAN", "starting_structure": "a calculated one from the Open Quantum Materials Database"}, "ground_state": {"method": "r²SCAN", "program": "dft", "energy_above_hull_meV_per_atom": 54, "magnetic_order": "none"}, "notes_on_the_results": {"notes": ["The remaining notes are on the crystal's structure and ground state.", "The crystal lies 54 meV per atom above another structure of this formula, a measured one (COD 1520321) in space group R-3c."]}, "run_times": {"this_property": ["r²SCAN single point with band energies, 5 runs (20 atoms, 48 k-points): from 7 s (bands at 60 k-points) to 11 s (bands at 320 k-points) on 16 vCPUs (AMD EPYC), summing to 46 s.", "r²SCAN single point with band energies, 2 runs (20 atoms, 48 k-points): 8 s (bands at 1 k-point) and 11 s (bands at 29 k-points) on 4 vCPUs (AMD EPYC).", "BoltzTraP2, band interpolation and Boltzmann transport (20 atoms, 5 bands, 592 irreducible k-points): 22 s on 4 vCPUs (Intel Xeon).", "Together these used 15 vCPU-minutes."]}}